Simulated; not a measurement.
{"formula": "Sc3Ni8Au", "space_group": "R3m", "property": "orbital make-up of the electronic states", "method": {"name": "r²SCAN, with Löwdin's projections of the states", "program": "our DFT code", "known_error": "In our tests on 61 crystals, our DFT code and VASP agreed within 0.05 eV on a centre and 1 point on a share nine times in ten, but another choice of orbitals often changes a share by 10 to 60% of itself, and typically moves a centre by 0.1 eV, or by 0.3 for an early metal's d and 0.7 for a metal's p."}, "notes": ["Our DFT code projects the states on free atoms' orbitals, made orthogonal by Löwdin's method, and our own script averages over energy, so counts and shares are approximate.", "A shell's centre is the mean energy of the middle 80% of its filled states, over all its element's atoms, and its marks are the means around their 10% and 90% points. Its count includes its share of the bonds, so a formally empty shell has one too.", "Energies are from the Fermi level, and states are counted down to −12 eV, or −17 for Sc 3d. A shell may have gaps between its marks, so its centre is a mean and needn't be a level. Weight in a distant band can pull a mark far out, and the centre too.", "Densities of states are of both spins, and are converged to about 5%, except beside narrow peaks and in dips. Those at the Fermi level are averaged over about 0.1 eV, so beside a steep edge they take in its tail.", "The rest of the states lies in shells that aren't named, such as most elements' outer s, or in no orbital, as between the atoms. Most metals' empty p shells aren't projected on, so their neighbours' counts and shares take in part of that weight.", "The d shell of Sc is wide enough to take in part of the neighbours' states, so its weight in the filled states and at the Fermi level can be too high.", "These states are calculated without spin–orbit coupling, which would split Au 5d."], "caution": "The crystal's structure or ground state is in some doubt; see the notes after the results.", "values": {"filled_shells": {"Sc 3d": {"electrons_per_atom": 2.0, "centre_eV": -2.4, "lower_mark_eV": -4.9, "upper_mark_eV": -0.5}, "Ni 3d": {"electrons_per_atom": 8.9, "centre_eV": -1.94, "lower_mark_eV": -3.5, "upper_mark_eV": -0.6}, "Au 5d": {"electrons_per_atom": 9.6, "centre_eV": -5.04, "lower_mark_eV": -5.8, "upper_mark_eV": -2.5}}, "states_at_the_fermi_level_per_eV_per_atom": 0.67, "mean_states_per_eV_per_atom_in_ranges_from_the_fermi_level": {"−1.5 to 0 eV": 1.76, "−0.3 to 0 eV": 0.86, "0 to 0.3 eV": 0.53, "0 to 1.5 eV": 0.65}, "shares_at_the_fermi_level_percent": {"Ni 3d": 72, "Sc 3d": 12, "Au 5d": 1, "the rest": 16}, "states_at_the_fermi_level_per_eV_per_atom_of_its_element": {"Sc 3d": 0.31, "Ni 3d": 0.72, "Au 5d": 0.057}}, "structure": {"cell": {"a": 4.807, "c": 23.66}, "sites": [["Sc", "3a", 0, 0, 0], ["Sc", "3a", 0, 0, 0.1301], ["Sc", "3a", 0, 0, 0.5139], ["Ni", "3a", 0, 0, 0.319], ["Ni", "3a", 0, 0, 0.8185], ["Ni", "9b", 0.1666, 0.8334, 0.403], ["Ni", "9b", 0.1684, 0.8316, 0.9009], ["Au", "3a", 0, 0, 0.6338]], "relaxed_in": "r²SCAN", "starting_structure": "a calculated one from the Open Quantum Materials Database"}, "ground_state": {"method": "r²SCAN", "program": "our DFT code", "energy_above_hull_meV_per_atom": 0, "magnetic_order": "ferromagnetic", "kind_of_order_is_decided_in_this_method": false}, "notes_on_the_results": {"notes": ["Within 1.5 eV of the Fermi level the density of states, per eV and atom and averaged over about 0.1 eV, is highest (2.93) at −0.95 eV. It stays above half of that from −2.98 to −0.63 eV, which reaches beyond those 1.5 eV. Within 1.5 eV of the Fermi level it is lowest (0.49) at +1.00 eV.", "The remaining notes are on the crystal's structure and ground state.", "The magnetic order is undecided, since the lowest states are too close to rank with confidence. DFT often gives a metal weak moments that the real one lacks, so this one's may not be real."]}, "run_times": {"this_property": ["Our DFT code, r²SCAN single point with density of states (12 atoms, 9×9×9 k-mesh, 16×16×16 k-mesh for the density of states, spin-polarised): 4.1 min on 16 vCPUs (AMD EPYC)."]}}